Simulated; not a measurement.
{"formula": "Cs2BeTe2", "space_group": "Ibam", "property": "band gap", "method": {"name": "HSE06, without phonons or spin–orbit coupling, but for the values that name the coupling", "program": "dft", "known_error": "In our tests on 150 semiconductors to which it gave 1 to 4 eV, HSE06 missed the measured gap by 0.3 eV on average, and was up to about 1 eV too narrow in ionic ones."}, "notes": ["The change that spin–orbit coupling makes to the gap is from HSE06 made self-consistent with it.", "In our tests on 16 gaps under 4 eV, HSE06 with the coupling was 0.2 eV narrower than measured on average, and it can be 1 eV narrower in an ionic crystal.", "Coordinates of k are in the reciprocal axes of the conventional cell."], "structure": {"cell": {"a": 7.704, "b": 14.941, "c": 6.798}, "sites": [["Cs", "8j", 0.169, 0.3541, 0], ["Be", "4a", 0, 0, 0.25], ["Te", "8j", 0.1644, 0.0919, 0]], "relaxed_in": "r²SCAN+rVV10", "starting_structure": "a calculated one, made by putting other elements into a structure from the Materials Project or the Crystallography Open Database and relaxing it with the learned potential PET-OMat"}, "values": {"band_gap_eV": 3.25, "gap_type": "indirect", "valence_top_at": "zone-boundary point k = (0, 1, 0)", "conduction_bottom_at": "Γ", "least_direct_gap_eV": 3.33, "least_direct_gap_at": "zone-boundary point k = (0, 1, 0)", "band_gap_with_spin_orbit_eV": 3.13, "least_direct_gap_with_spin_orbit_eV": 3.22}, "ground_state": {"method": "r²SCAN+rVV10", "program": "dft", "energy_above_hull_meV_per_atom": 0, "band_gap_eV": 2.78, "band_gap_with_spin_orbit_eV": 2.7, "magnetic_order": "none"}, "notes_on_the_results": {"notes": ["The remaining notes are on the crystal's structure and ground state.", "An estimate puts this formula's other structure higher. It rests on a stored DFT result in the DFT code's r²SCAN, shifted by a fit to the scale of the DFT code's r²SCAN+rVV10. Only the shift depends on a structure that a learned potential relaxed."]}, "run_times": {"this_property": ["HSE06 single point with band energies, 2 runs (10 atoms): 10 s (16 k-points, bands at 1 k-point) and 16 s (32 k-points, bands at 6 k-points) on 16 vCPUs.", "HSE06+SOC single point with band energies (10 atoms, 16 k-points, bands at 1 k-point): 41 s on 16 vCPUs (AMD EPYC).", "Together these used 18 vCPU-minutes."]}}